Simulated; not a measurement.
{"formula": "K2CoI4", "space_group": "P2_1/m", "property": "magnetic ordering temperature, exchange couplings and magnons", "method": {"name": "r²SCAN+U+rVV10 (U = 2.3 eV on Co) fit to collinear orders' energies, with a classical Monte Carlo", "program": "The DFT code and UppASD 6.0.2", "known_error": "On oxides and fluorides with a U it was mostly too low, and came within a quarter of the measured ordering temperature for 7 of 9 in our first test but only 1 of 11 in a second, where it gave 0.1 to 2 times the measured one, and it was far too high for a ferromagnetic iodide."}, "notes": ["These values belong to the calculated collinear order, which may well not be the real one, and another order would have others.", "The couplings are from the energies of collinear orders, with the relaxed crystal held. 15 runs were made, in cells of up to 28 atoms. The k-meshes have 8 to 27 points.", "The Curie–Weiss temperature is much rougher than an ordering temperature, and can have the wrong sign where couplings compete.", "A coupling's neighbours are the number of such pairs that an atom of its first site has, on average.", "With the same couplings, quantum spins S would have mean-field and Curie–Weiss temperatures (S + 1)/S times as large as these classical ones.", "With a U the couplings and magnons may still be too strong. Classical spins order too low, which can hide that in the temperature.", "The values leave out spin–orbit coupling.", "The remaining notes are on the crystal's structure and ground state.", "In our tests on five chlorides and bromides, the gap in r²SCAN with a U was up to 1.5 eV too narrow.", "With spin–orbit coupling a gap in r²SCAN+U+rVV10 is usually too narrow, so it needn't be nearer the real one than the gap without.", "r²SCAN+U+rVV10 can choose the wrong magnetic order, or give one to a crystal that really has none."], "caution": "Some of these results are doubtful; see the notes after them.", "values": {"neel_temperature_K": null, "mean_field_temperature_K": null, "curie_weiss_temperature_K": -11, "model_keeps_the_order": null, "magnon_bandwidth_meV": null, "mean_spins_with_what_they_induce_μB": {"Co": 3.0}, "chief_couplings": [{"pair": "Co–Co", "distance_Å": 6.92, "neighbours": 2, "spins": "half opposed", "J_meV": -0.22}, {"pair": "Co–Co", "distance_Å": 7.05, "neighbours": 2, "spins": "half opposed", "J_meV": -0.25}, {"pair": "Co–Co", "distance_Å": 7.99, "neighbours": 2, "spins": "opposed", "J_meV": -0.84}, {"pair": "Co–Co", "distance_Å": 9.08, "neighbours": 2, "spins": "half opposed", "J_meV": -0.08}]}, "structure": {"cell": {"a": 7.754, "b": 7.987, "c": 9.463, "beta": 108.01}, "sites": [["K", "2e", 0.2246, 0.25, 0.0544], ["K", "2e", 0.2591, 0.25, 0.5669], ["Co", "2e", 0.7804, 0.25, 0.1994], ["I", "2e", 0.5863, 0.25, 0.3808], ["I", "2e", 0.5963, 0.25, 0.9171], ["I", "4f", -0.0031, 0.0036, 0.7413]], "relaxed_in": "r²SCAN+U+rVV10 (U = 2.3 eV on Co)", "starting_structure": "a calculated one from the Materials Project"}, "ground_state": {"method": "r²SCAN+U+rVV10", "program": "dft", "energy_above_hull_meV_per_atom": 0, "magnetic_order": "antiferromagnetic"}, "notes_on_the_results": {"notes": ["They are fitted to E = −Σ J e·e over pairs of unit vectors, so a positive J favours parallel spins. There are 6 couplings, out to 9.1 Å, which take in those of longer bonds. Of the couplings, 2 are too small to tell from none, and taken as none. The fit misses the energies by 0.10 meV per spin, where those energies span 2.4 meV per spin. So large a misfit could hide weak couplings that matter, so the results are rough.", "All of one atom's couplings add up to: Co +1.69 meV. In such a sum each counts as positive where it favours this order. In the model, parallel spins lie 2.2 meV per spin above this order, with the structure held.", "Cooled in UppASD, the model ends in a spiral or canted state, 0.04 meV per spin below this order. That gain is 5.1% of the cooled state's energy. In that state the Co–Co pairs at 6.92 Å that are parallel in this order have a mean cosine of −0.17, and the Co–Co pairs at 7.05 Å that are parallel in this order have a mean cosine of −0.17. The gain is under twice what the fit misses its own energies by, so it doesn't show which state is really lower.", "In a classical Monte Carlo (UppASD) the cooled state orders at 1.5 K, against 6.7 K in mean field. Since that state isn't the collinear order that was calculated, neither of its temperatures is given as a value. In one direction the order has next to no stiffness, so the Monte Carlo's figure depends much on the shape of the sample that was simulated, and isn't given as a value.", "The remaining notes are on the crystal's structure and ground state.", "The ground state's band edges weren't searched for again with spin–orbit coupling, so its gap with that may be too wide."]}, "run_times": {"this_property": ["r²SCAN+U+rVV10 single point, 15 runs (spin-polarised): from 8 s (14 atoms, 3×3×3 k-mesh) to 26 s (28 atoms, 12 k-points) on 16 vCPUs, summing to 3.8 min.", "UppASD, classical Heisenberg Monte Carlo temperature scan with the model's ground state (4 spins and 16 couplings per cell, supercells of some thousands of spins): 33 s on 16 vCPUs (Intel Xeon).", "Together these used 69 vCPU-minutes."]}}